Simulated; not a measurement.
{"material": "amorphous Al₅₆Hf₃₉Ti₅ oxide", "nominal_atomic_percent": {"Al": 20.59, "Hf": 14.34, "O": 63.24, "Ti": 1.84}, "how_its_cells_were_made": "The learned potential PET-MAD-S 1.6 cooled 6 melts of about 99 atoms (starting temperature 3700 to 4300 K) at 82 to 94 K/ps, with its pressure corrected to DFT's, to 45% of their starting temperature, and then to 300 K in a few ps. VASP, in r²SCAN+rVV10 without spin, then relaxed each glass's atoms and volume at 0 K. Springs kept the hot anions from pairing. So fast a quench leaves more disorder than a real glass has, and the composition may really crystallise or unmix.", "cell": "Number 2 of 6. One cell's values scatter about the glass's.", "atoms_in_the_cell": {"Al": 20, "Hf": 14, "O": 62, "Ti": 2}, "structure": {"method": "A learned potential's quench, last relaxed in r²SCAN+rVV10 by our DFT code.", "cubic_cell_side_angstrom": 10.4, "positions_angstrom": {"Al": [[3.96, 6.08, 4.73], [0.24, 9.01, 1.25], [9.64, 5.53, 3.81], [5.78, 1.22, 0.44], [3.14, 9.49, 5.0], [0.69, 3.16, 10.18], [2.08, 6.47, 9.91], [6.68, 1.8, 2.92], [2.69, 8.94, 7.95], [8.98, 3.73, 8.03], [8.53, 2.42, 0.26], [6.73, 6.63, 4.76], [9.81, 6.49, 8.06], [7.74, 7.69, 1.85], [8.5, 8.95, 6.45], [0.44, 0.3, 9.49], [8.04, 3.71, 4.99], [4.12, 5.84, 7.38], [0.39, 7.66, 5.94], [2.2, 4.26, 2.14]], "Hf": [[1.68, 7.24, 3.09], [4.49, 8.35, 10.35], [4.16, 1.26, 7.82], [9.96, 5.82, 0.85], [5.38, 9.44, 3.09], [1.07, 0.84, 6.57], [4.82, 5.71, 1.92], [2.87, 0.91, 1.59], [5.55, 8.41, 6.94], [3.65, 3.86, 9.77], [1.68, 4.25, 6.97], [7.77, 1.16, 7.52], [9.17, 10.04, 3.75], [6.77, 5.81, 9.39]], "O": [[2.58, 8.16, 9.52], [10.1, 1.67, 10.37], [2.99, 2.92, 7.92], [3.24, 5.06, 5.97], [6.81, 2.95, 4.13], [7.13, 2.25, 1.26], [1.4, 10.27, 0.76], [5.89, 1.43, 7.05], [5.13, 1.17, 2.2], [9.93, 0.78, 7.89], [8.43, 3.0, 6.54], [4.38, 7.87, 1.96], [3.93, 3.92, 1.44], [9.75, 9.34, 9.97], [7.12, 0.12, 3.33], [3.8, 6.23, 0.18], [6.51, 8.73, 0.86], [5.2, 4.89, 8.52], [9.53, 1.48, 2.83], [2.29, 2.31, 0.05], [8.1, 5.5, 4.88], [1.9, 0.13, 8.42], [1.66, 4.67, 0.38], [3.1, 7.68, 4.48], [0.73, 8.99, 3.01], [0.5, 5.93, 6.8], [9.72, 8.07, 7.41], [0.29, 3.62, 8.44], [9.65, 3.76, 4.18], [6.76, 7.84, 3.35], [5.34, 6.44, 6.09], [8.29, 0.22, 5.79], [9.47, 3.96, 0.46], [0.49, 6.6, 4.5], [4.43, 9.68, 8.25], [7.23, 7.85, 6.0], [0.63, 5.2, 2.54], [3.68, 7.57, 7.29], [3.29, 10.14, 3.3], [4.98, 9.28, 5.14], [7.48, 9.42, 7.95], [1.1, 2.73, 5.8], [8.81, 6.35, 2.44], [2.69, 5.38, 8.5], [7.17, 0.43, 9.92], [0.34, 6.37, 9.45], [0.43, 0.58, 4.71], [3.11, 0.59, 6.12], [9.53, 8.57, 5.04], [1.68, 8.96, 6.29], [4.26, 10.3, 0.42], [5.45, 5.71, 3.82], [8.42, 5.4, 8.21], [8.93, 9.04, 1.91], [6.43, 5.36, 0.84], [8.28, 7.1, 0.04], [1.09, 7.35, 1.1], [5.92, 7.54, 8.97], [1.85, 2.58, 2.74], [4.89, 2.2, 9.65], [7.95, 2.74, 9.01], [3.02, 5.53, 3.15]], "Ti": [[0.36, 2.28, 3.86], [7.87, 9.15, 9.85]]}}, "density": {"method": "The volume that VASP's r²SCAN+rVV10 gave after the learned potential's quench.", "known_error": "It was 4% from the measured density (root mean square) in 45 oxide glasses and dense films.", "g_per_cm3": 6.09}, "thermal_conductivity": {"method": "Calculated by the harmonic theory of Allen and Feldman, in r²SCAN+rVV10 without spin, by our plane-wave PAW DFT code. That relaxed the cell's atoms again at its volume, to 0.003 eV/Å, and found its force constants by perturbation theory, at 500 eV and Γ. They were interpolated to 4×4×4 wavevectors, with the long-ranged forces of the Born charges. A mode's diffusivity sums its couplings to the others by the heat flux, and we gave that sum's delta function a Gaussian's standard deviation of 1.4 meV, which is four spacings of the lower half of the modes. The modes have Bose–Einstein statistics, and the structure is frozen at every temperature. Anharmonicity, the long free paths of sound waves, any electrons' heat and a film's interfaces are left out.", "known_error": "It usually reads low, and it failed its check on films. For about 55 bulk oxide glasses at room temperature, it gave a median 0.8 of the measured value, and 0.65 to 1.1 for eight in ten. About a quarter of those were measured as diffusivities, which we multiplied by our own heat capacities. For 19 oxide and nitride films the median was 0.8 too, but that range was 0.5 to 1.6, and it predicted the changes between one laboratory's films no better than assuming none. In–Zn and In–Ga–Zn oxides read 0.45 to 0.75, and no oxide of Hf or Zr could be checked. Other temperatures are nearly unchecked, and the cold values can be much lower still, as Si₃N₄'s was at 100 K.", "at_300_k_w_per_m_k": 0.894, "along_x_y_and_z_at_300_k_w_per_m_k": [0.873, 0.841, 0.968], "by_temperature_w_per_m_k": {"100 K": 0.35, "150 K": 0.537, "200 K": 0.691, "250 K": 0.807, "300 K": 0.894, "400 K": 1.01, "500 K": 1.07, "600 K": 1.11}}, "dielectric_response": {"method": "Perturbation theory in r²SCAN+rVV10 by our DFT code, on a shifted 2×2×2 mesh, with the ions' part from the harmonic modes at Γ. One soft mode can dominate that part in a cell.", "known_error": "These weren't themselves checked against measurements. In 356 oxide cells both constants were a median 2% above those of a method in VASP, whose static constant erred by about 25% against measured oxides. That one was 1.6 to 1.8 times too high for five of nine films with much La or Zr, and only 0.4 to 0.6 of the four highest measured constants, those of Nb₂O₅, SrTa₂O₆, LaLuO₃ and a bismuth borate.", "electronic_dielectric_constant": 3.61, "static_dielectric_constant": 13.7, "mean_born_charges_e": {"Al": 2.92, "Hf": 4.75, "O": -2.15, "Ti": 4.3}}, "run_times": ["r²SCAN+rVV10 relaxation, perturbation theory with a field and Allen–Feldman sums in our DFT code (98 atoms): 561 s on 16 vCPUs (AMD EPYC)."]}